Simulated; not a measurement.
{"material": "amorphous Hf₇₀La₂₃Al₇ oxynitride with 43% N", "nominal_atomic_percent": {"Al": 2.77, "Hf": 27.75, "La": 9.12, "N": 25.95, "O": 34.4}, "how_its_cells_were_made": "The learned potential PET-MAD-S 1.6 cooled 6 melts of about 100 atoms (starting temperature 4400 to 4500 K) at 97 to 99 K/ps, with its pressure corrected to DFT's, to 45% of their starting temperature, and then to 300 K in a few ps. VASP, in r²SCAN+rVV10 without spin, then relaxed each glass's atoms and volume at 0 K. Springs kept the hot anions from pairing. So fast a quench leaves more disorder than a real glass has, and the composition may really crystallise or unmix.", "cell": "Number 4 of 6. One cell's values scatter about the glass's.", "atoms_in_the_cell": {"Al": 2, "Hf": 28, "La": 10, "N": 26, "O": 35}, "structure": {"method": "A learned potential's quench, last relaxed in r²SCAN+rVV10 by our DFT code.", "cubic_cell_side_angstrom": 11.147, "positions_angstrom": {"Al": [[10.27, 9.01, 7.22], [9.32, 0.4, 8.97]], "Hf": [[6.29, 10.33, 10.36], [7.52, 8.59, 7.66], [1.84, 8.26, 6.57], [9.7, 1.53, 1.09], [7.07, 7.27, 1.77], [1.35, 0.29, 2.78], [8.73, 4.85, 2.97], [7.72, 5.61, 8.31], [1.97, 3.52, 9.98], [10.53, 6.25, 5.93], [1.09, 6.6, 9.18], [1.17, 3.43, 1.7], [4.33, 2.1, 8.11], [9.86, 4.82, 11.14], [4.35, 1.24, 0.46], [1.27, 2.97, 4.78], [2.55, 6.16, 4.43], [2.63, 4.69, 7.1], [6.7, 2.16, 2.84], [4.19, 1.95, 5.08], [7.64, 7.24, 4.83], [6.26, 4.3, 5.29], [10.26, 8.79, 3.92], [4.84, 6.99, 6.52], [1.14, 0.55, 10.54], [2.86, 9.28, 9.55], [9.56, 1.34, 4.26], [6.94, 10.35, 2.6]], "La": [[1.45, 0.53, 7.05], [7.14, 2.84, 10.27], [4.53, 6.22, 9.83], [6.96, 0.66, 6.61], [9.69, 8.66, 10.66], [10.23, 3.25, 7.92], [4.46, 4.75, 2.05], [1.04, 6.86, 1.45], [3.95, 8.77, 1.37], [4.27, 9.92, 4.72]], "N": [[8.36, 0.8, 2.48], [5.85, 0.56, 3.95], [9.47, 6.26, 4.19], [9.2, 9.8, 8.46], [5.31, 1.14, 9.74], [2.56, 4.53, 0.45], [5.55, 10.92, 1.12], [6.86, 5.96, 6.29], [0.17, 7.51, 7.62], [6.88, 5.84, 3.31], [2.41, 7.62, 10.6], [2.42, 1.17, 4.32], [2.68, 2.71, 6.46], [8.02, 3.19, 4.18], [0.16, 2.84, 11.03], [1.11, 4.99, 5.64], [1.08, 4.64, 8.6], [4.14, 5.27, 5.53], [5.57, 2.75, 1.15], [9.09, 8.17, 6.06], [10.83, 6.57, 10.65], [0.0, 2.18, 2.96], [3.4, 7.87, 5.29], [8.87, 4.31, 9.49], [5.67, 2.83, 6.63], [3.02, 6.79, 7.83]], "O": [[5.17, 3.26, 3.83], [5.43, 6.7, 0.86], [8.51, 6.06, 1.09], [10.65, 8.45, 2.04], [6.55, 10.18, 8.35], [2.92, 10.69, 11.01], [10.88, 2.06, 5.77], [2.79, 9.72, 7.54], [7.46, 9.1, 0.57], [10.84, 10.71, 3.77], [10.99, 1.02, 8.85], [3.72, 3.94, 8.8], [2.32, 1.58, 1.25], [4.83, 9.03, 10.19], [0.01, 0.06, 0.97], [6.21, 8.59, 5.88], [8.66, 3.33, 1.17], [10.86, 4.87, 1.93], [8.38, 1.67, 8.18], [3.11, 6.72, 2.61], [2.49, 1.6, 9.26], [0.4, 9.8, 6.26], [0.75, 7.58, 4.69], [5.92, 7.3, 8.29], [9.3, 5.1, 6.97], [4.33, 0.54, 6.6], [6.24, 4.73, 9.33], [0.9, 9.94, 9.62], [2.3, 4.14, 3.33], [8.69, 0.63, 10.66], [2.59, 9.88, 2.87], [8.33, 7.34, 9.07], [8.67, 0.04, 5.36], [5.7, 8.72, 2.94], [8.21, 8.69, 3.28]]}}, "density": {"method": "The volume that VASP's r²SCAN+rVV10 gave after the learned potential's quench.", "known_error": "It was 4% from the measured density (root mean square) in 45 oxide glasses and dense films.", "g_per_cm3": 8.83}, "thermal_conductivity": {"method": "Calculated by the harmonic theory of Allen and Feldman, in r²SCAN+rVV10 without spin, by our plane-wave PAW DFT code. That relaxed the cell's atoms again at its volume, to 0.003 eV/Å, and found its force constants by perturbation theory, at 500 eV and Γ. They were interpolated to 4×4×4 wavevectors, with the long-ranged forces of the Born charges. A mode's diffusivity sums its couplings to the others by the heat flux, and we gave that sum's delta function a Gaussian's standard deviation of 1.1 meV, which is four spacings of the lower half of the modes. The modes have Bose–Einstein statistics, and the structure is frozen at every temperature. Anharmonicity, the long free paths of sound waves, any electrons' heat and a film's interfaces are left out.", "known_error": "It usually reads low, and it failed its check on films. For about 55 bulk oxide glasses at room temperature, it gave a median 0.8 of the measured value, and 0.65 to 1.1 for eight in ten. About a quarter of those were measured as diffusivities, which we multiplied by our own heat capacities. For 19 oxide and nitride films the median was 0.8 too, but that range was 0.5 to 1.6, and it predicted the changes between one laboratory's films no better than assuming none. In–Zn and In–Ga–Zn oxides read 0.45 to 0.75, and no oxide of Hf or Zr could be checked. Other temperatures are nearly unchecked, and the cold values can be much lower still, as Si₃N₄'s was at 100 K.", "at_300_k_w_per_m_k": 0.786, "along_x_y_and_z_at_300_k_w_per_m_k": [0.793, 0.769, 0.798], "by_temperature_w_per_m_k": {"100 K": 0.409, "150 K": 0.55, "200 K": 0.656, "250 K": 0.732, "300 K": 0.786, "400 K": 0.853, "500 K": 0.889, "600 K": 0.911}}, "dielectric_response": {"method": "Perturbation theory in r²SCAN+rVV10 by our DFT code, on a shifted 2×2×2 mesh, with the ions' part from the harmonic modes at Γ. One soft mode can dominate that part in a cell.", "known_error": "These weren't themselves checked against measurements. In 356 oxide cells both constants were a median 2% above those of a method in VASP, whose static constant erred by about 25% against measured oxides. That one was 1.6 to 1.8 times too high for five of nine films with much La or Zr, and only 0.4 to 0.6 of the four highest measured constants, those of Nb₂O₅, SrTa₂O₆, LaLuO₃ and a bismuth borate.", "electronic_dielectric_constant": 5.65, "static_dielectric_constant": 30.4, "mean_born_charges_e": {"Al": 2.84, "Hf": 4.75, "La": 4.33, "N": -3.33, "O": -2.73}}, "run_times": ["r²SCAN+rVV10 relaxation, perturbation theory with a field and Allen–Feldman sums in our DFT code (101 atoms): 886 s on 16 vCPUs (AMD EPYC)."]}